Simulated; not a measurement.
{"formula": "ThV4O12", "space_group": "I4_1/acd", "property": "refractive index and optical absorption", "method": {"name": "r²SCAN by independent particles, moved to HSE06's gap, without excitons, local fields, phonons or spin–orbit coupling", "program": "dft", "known_error": "In our tests on 54 crystals with direct gaps over 1.2 eV, it missed the refractive index measured below the gap by 3% on average, while Abbe numbers were about a quarter too high, and absorption near the edge was often only half the measured."}, "notes": ["The onsets share the error of HSE06's gap. In our tests on 35 oxides of early transition metals to which it gave over 4 eV, HSE06's gap was always wider than the measured one, mostly an edge of absorption, by 1.0 eV on average.", "Coordinates of k are in the reciprocal axes of the conventional cell.", "The remaining notes are on the crystal's structure and ground state.", "In our tests on thirteen oxides of pentavalent V, the gap in r²SCAN was from 13% narrower than the measured one to 30% wider, and more often wider."], "values": {"refractive_index_at_long_wavelengths": 2.03, "electronic_permittivity": 4.12, "refractive_index_at_589_nm": 2.11, "refractive_index_at_589_nm_by_polarisation": {"across c": 2.11, "along c": 2.09}, "birefringence_at_long_wavelengths": 0.021, "birefringence_at_589_nm": 0.024, "abbe_number": 19, "onset_of_direct_absorption_at_1_per_μm_eV": 4.26, "onset_above_band_gap_eV": 0.01, "onset_of_direct_absorption_at_10_per_μm_eV": 4.46, "direct_absorption_at_589_nm_per_μm": 0, "efficiency_of_an_ideal_solar_cell_0.5_μm_thick_by_direct_absorption_percent": 0.0}, "structure": {"origin_choice": 2, "cell": {"a": 8.612, "c": 29.056}, "sites": [["Th", "8b", 0, 0.25, 0.125], ["V", "32g", 0.1413, 0.108, 0.45], ["O", "16d", 0, 0.25, 0.2865], ["O", "16e", 0.3153, 0, 0.25], ["O", "32g", 0.0596, 0.0543, 0.0692], ["O", "32g", 0.0708, 0.0062, 0.6601]], "relaxed_in": "r²SCAN", "starting_structure": "a calculated one from the Materials Project"}, "ground_state": {"method": "r²SCAN", "program": "dft", "energy_above_hull_meV_per_atom": 0, "magnetic_order": "none"}, "notes_on_the_results": {"notes": ["Every transition is moved up by 1.13 eV, which makes the least direct gap 4.26 eV, as in HSE06. That is also its band gap, to within 0.02 eV.", "The transition across r²SCAN's least direct gap, at a point near k = (0.33, 0, 1), is weak: its Kane energy 2|p|²/m is 0.03 eV, as a mean over polarisations (0.01 across c and 0.08 along c). That is summed over the 3 transitions within about 0.03 eV of the lowest. The first transition at that point whose mean Kane energy is 1 eV or more lies 0.46 eV higher.", "The polarisations' onsets lie close together: their spread, from where one reaches 1 per μm to where all do, is 0.01 eV.", "Up to 11 eV, the mean ε₂, smoothed by 0.1 eV, has peaks of 6.2 at 5.6 eV and 4.6 at 9.4 eV.", "The remaining notes are on the crystal's structure and ground state.", "The crystal's relaxation began in space group I4_1/a with 68 atoms in the primitive cell, and ended within 0.03 Å of the higher symmetry of space group I4_1/acd."]}, "run_times": {"this_property": ["HSE06 single point with band energies (68 atoms, 9 k-points, bands at 4 k-points): 65 s on 32 vCPUs (Intel Xeon).", "r²SCAN single point with independent-particle optics (68 atoms, 25 k-points, 620 bands, k·p interpolation between the k-points): 1.7 min on 16 vCPUs (AMD EPYC).", "r²SCAN single point with independent-particle optics (68 atoms, 25 k-points, 1 k-point for the optics, 238 empty bands): 50 s on 16 vCPUs (AMD EPYC).", "Together these used 75 vCPU-minutes."]}}